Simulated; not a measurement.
{"formula": "La2Ni4PdAs3", "space_group": "P-4m2", "property": "electric field gradients and quadrupole couplings", "method": {"name": "r²SCAN", "program": "our DFT code", "known_error": "In our tests on 74 crystals, 83 quadrupole couplings of various elements lay typically 10% from the measured ones, and within 25% four times in five, though small ones can be far off."}, "notes": ["The gradients are for atoms at rest. Vzz is the tensor's principal value of largest size. A coupling is the size of eQVzz/h, for the isotope's tabulated quadrupole moment Q (Stone, IAEA, INDC(NDS)-0833, 2021). A site's number counts its element's sites in the structure's order."], "caution": "Some of these results are doubtful; see the notes after them.", "structure": {"cell": {"a": 4.18, "c": 9.722}, "sites": [["La", "2g", 0, 0.5, 0.2485], ["Ni", "1a", 0, 0, 0], ["Ni", "1b", 0.5, 0.5, 0], ["Ni", "2g", 0, 0.5, 0.6326], ["Pd", "1c", 0.5, 0.5, 0.5], ["As", "1d", 0, 0, 0.5], ["As", "2g", 0, 0.5, 0.8742]], "relaxed_in": "r²SCAN", "starting_structure": "a calculated one from the Alexandria database"}, "values": {"sites": {"La": {"Vzz_1e21_V_per_m2": 0.29, "asymmetry": 0.58, "isotope": "139La", "quadrupole_coupling_size_MHz": 1.44, "highest_NQR_line_MHz": 0.297}, "Ni1": {"Vzz_1e21_V_per_m2": 0.91, "asymmetry": 0.0, "isotope": "61Ni", "quadrupole_coupling_size_MHz": 3.58, "highest_NQR_line_MHz": 1.79}, "Ni2": {"Vzz_1e21_V_per_m2": 1.68, "asymmetry": 0.0, "isotope": "61Ni", "quadrupole_coupling_size_MHz": 6.6, "highest_NQR_line_MHz": 3.3}, "Ni3": {"Vzz_1e21_V_per_m2": 2.25, "asymmetry": 0.52, "isotope": "61Ni", "quadrupole_coupling_size_MHz": 8.82, "highest_NQR_line_MHz": 4.6}, "Pd": {"Vzz_1e21_V_per_m2": null}, "As1": {"Vzz_1e21_V_per_m2": -6.28, "asymmetry": 0.0, "Vzz_axis": "along c", "isotope": "75As", "quadrupole_coupling_size_MHz": 47.2, "highest_NQR_line_MHz": 23.6}, "As2": {"Vzz_1e21_V_per_m2": 0.78, "asymmetry": 0.03, "Vzz_axis": "along c (towards a neighbouring Ni)", "isotope": "75As", "quadrupole_coupling_size_MHz": 5.89, "highest_NQR_line_MHz": 2.95}}}, "ground_state": {"method": "r²SCAN", "program": "our DFT code", "energy_above_hull_meV_per_atom": 64, "magnetic_order": "none"}, "notes_on_the_results": {"notes": ["In 10²¹ V/m², Vzz comes out as +6.04 (asymmetry 0.00) at Pd. That isn't given as a value, since it's what is left of large parts that cancel, on which our codes have disagreed.", "By Löwdin's projections, As1's p orbital along the axis of Vzz holds 1.29 electrons, and the two across it 1.26 each on average; As2's p orbital along the axis of Vzz holds 1.29 electrons, and the two across it 1.30 each on average. These counts move charge from anions to cations, so they compare only between sites with like neighbours, and to about 0.03 electron. In our tests an imbalance of under 0.2 electron followed the gradient poorly.", "The gradient at Ni1, Ni2 and Ni3 is less sure than the known error says. In our repeats of gradients over 0.3 × 10²¹ V/m² that passed our other checks, our DFT code's and VASP's sizes differed by over a quarter at 17 of 48 sites of Ni and 12 of 44 of Ir, against 4% of all others.", "At La, Ni1, Ni2 and Ni3, a coarser mesh of k-points may change the gradient by up to a quarter, or by 0.04 × 10²¹ V/m² where it is small."]}, "run_times": {"this_property": ["Our DFT code, r²SCAN single point with electric field gradients, 2 runs (10 atoms): 25 s (1,152 k-points) and 44 s (2,352 k-points) on 16 vCPUs (AMD EPYC).", "Our DFT code, r²SCAN single point (10 atoms, 576 k-points): 70 s on 4 vCPUs (AMD EPYC).", "Together these used 23 vCPU-minutes."]}}